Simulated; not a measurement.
{"formula": "Sr2GdCu2NbO8", "space_group": "I4/mcm", "property": "altermagnetism and spin splitting", "method": {"name": "r²SCAN+U (U = 3 eV on Cu)", "program": "dft", "known_error": "Its classing of a given order agreed with a second analysis for all 137 antiferromagnets in our tests, and r²SCAN overstated the largest splitting by 40% in the one metal that we set against photoemission (Yang et al., arXiv:2405.12575)."}, "notes": ["These values belong to the calculated collinear order, which may well not be the real one, and another order would have others.", "The remaining notes are on the crystal's structure and ground state.", "In our tests on ten oxides and oxychlorides of divalent Cu, the gap in r²SCAN with a U missed measured ones by 0.4 eV on average, and was from 1.0 too narrow to 0.4 too wide.", "r²SCAN+U can choose the wrong magnetic order, or give one to a crystal that really has none."], "values": {"is_altermagnet": true, "largest_spin_moment_within_a_sphere_μB": 6.88, "wave_type": "g", "mean_splitting_in_the_top_1_eV_of_filled_states_eV": 0.005, "mean_splitting_in_the_bottom_1_eV_of_empty_states_eV": 0.0, "largest_splitting_in_those_filled_states_eV": 0.064, "is_clearly_below_other_sorts_of_order": false, "best_other_order_less_best_altermagnet_meV_per_magnetic_atom": 0.0}, "structure": {"cell": {"a": 5.468, "c": 23.3}, "sites": [["Sr", "8g", 0, 0.5, 0.1001], ["Gd", "4b", 0, 0.5, 0.25], ["Cu", "8f", 0, 0, 0.1792], ["Nb", "4c", 0, 0, 0], ["O", "8f", 0, 0, 0.0837], ["O", "8h", 0.1837, 0.6837, 0], ["O", "16l", 0.2434, 0.7434, 0.3135]], "relaxed_in": "r²SCAN+U (U = 3 eV on Cu)", "starting_structure": "a calculated one from the Open Quantum Materials Database"}, "ground_state": {"method": "r²SCAN+U", "program": "dft", "energy_above_hull_meV_per_atom": 5, "magnetic_order": "antiferromagnetic"}, "notes_on_the_results": {"notes": ["In the calculated order, Cu spins are opposed in all of the Cu–Cu pairs at 3.30 Å and in all at 3.87 Å. In the calculated order, Gd spins are opposed in all of the Gd–Gd pairs at 3.87 Å and in none at 5.47 Å. The real crystal's pattern can be another.", "It is an altermagnet, of g-wave type. No translation or inversion takes one spin's atoms to the other's, but a twofold rotation does. So the two spins' bands are split, with a sign that changes across four surfaces through Γ. Of the orders that were searched, the best that isn't an altermagnet lies 2.7 meV per Gd or Cu atom higher. That compares the best order of each sort on the structure and k-points of the search's rougher runs, and so leaves out what each gains by relaxing. An order that alternates from cell to cell is no altermagnet. For each of the 3 distinct ways to double the cell, the one that is most like this order was also run, with no atom moved from this order's own relaxed structure. The lowest of those, which alternates across the (001) planes, lies within 0.5 meV per Gd or Cu atom of it, which is too close to rank. The energy that is given for the best other order counts the lowest of the doubled cells too.", "The splittings leave out spin–orbit coupling, and are between each band and the same band of the other spin at its k-point. A mean splitting is over a mesh of 251 k-points that is skewed to keep off the planes where symmetry allows no splitting. The largest splitting found in the top 1 eV of the filled states is 0.064 eV, between −0.91 and −0.84 eV from the valence top, at a point near k = (0.22, 0.09, 0.97). Bands are paired in order of energy, which understates a splitting where they cross. Here k is in the reciprocal axes of the conventional cell."]}, "run_times": {"this_property": ["r²SCAN+U single point with band energies (28 atoms, 147 k-points, bands at 125 k-points, spin-polarised): 1.8 min on 16 vCPUs (AMD EPYC).", "r²SCAN+U single point, 4 runs (spin-polarised): from 22 s (28 atoms, 72 k-points) to 1.7 min (56 atoms, 36 k-points) on 16 vCPUs (AMD EPYC), summing to 3.8 min.", "Together these used 90 vCPU-minutes."]}}